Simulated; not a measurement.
{"formula": "TiTcIrSn", "space_group": "F-43m", "property": "effective masses", "method": {"name": "r²SCAN without spin–orbit coupling or phonons, as the bare bands' conductivity masses, averaged over each edge's carriers at 300 K", "program": "The DFT code and BoltzTraP2 26.3.1"}, "notes": ["The distance to the next band is the least at one k-point, among the states within 0.1 eV of the edge.", "The remaining notes are on the crystal's structure and ground state.", "In an intermetallic compound, boride, carbide or silicide of a transition metal, the gap in r²SCAN can be too wide as well as too narrow."], "caution": "Some of these results are doubtful; see the notes after them.", "structure": {"cell": {"a": 6.303}, "sites": [["Ti", "4a", 0, 0, 0], ["Tc", "4c", 0.25, 0.25, 0.25], ["Ir", "4d", 0.75, 0.75, 0.75], ["Sn", "4b", 0.5, 0.5, 0.5]], "relaxed_in": "r²SCAN", "starting_structure": "a calculated one from the Alexandria database"}, "values": {"electron_mass_mₑ": 0.7, "electron_density_of_states_mass_mₑ": 1.6, "effective_density_of_conduction_states_at_300_K_per_cm3": 5.1e+19, "conduction_bottom_at": "X", "distance_to_the_next_conduction_band_eV": 0.13, "hole_mass_mₑ": 0.22, "hole_density_of_states_mass_mₑ": 0.5, "effective_density_of_valence_states_at_300_K_per_cm3": 8.9e+18, "valence_top_at": "Γ", "distance_to_the_next_valence_band_eV": 0.0}, "ground_state": {"method": "r²SCAN", "program": "dft", "energy_above_hull_meV_per_atom": 0, "magnetic_order": "none"}, "notes_on_the_results": {"notes": ["Three bands meet at the valence top, to within 5 meV.", "The gap of these bands, 0.16 eV, is well under HSE06's with spin–orbit coupling, 0.79, so a light band's mass is probably too light."], "on_the_method": {"known_error": "These bands' gap is far from HSE06's, which our tests don't cover, and a light band's mass can then be off by a factor of two or more."}}, "run_times": {"this_property": ["r²SCAN single point with band energies, 6 runs (4 atoms, 7×7×7 k-mesh): from 5 s (bands at 35 k-points) to 17 s (bands at 320 k-points) on 4 vCPUs (Intel Xeon), summing to 66 s.", "BoltzTraP2, band interpolation and Boltzmann transport (4 atoms, 6 bands, 299 irreducible k-points): 20 s on 4 vCPUs (Intel Xeon).", "Together these used 5.7 vCPU-minutes."]}}